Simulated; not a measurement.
{"formula": "Ba2SrUO6", "space_group": "P2_1/c", "property": "effective masses", "method": {"name": "r²SCAN without spin–orbit coupling or phonons, as the bare bands' conductivity masses, averaged over each edge's carriers at 300 K", "program": "The DFT code and BoltzTraP2 26.3.1"}, "notes": ["A carrier's mass is the harmonic mean over directions.", "The distance to the next band is the least at one k-point, among the states within 0.1 eV of the edge.", "A density-of-states mass gives the effective density of states at 300 K, and can lie under the conductivity mass where a band isn't parabolic.", "Values are capped at 50 mₑ. A heavier mass is only rough, and the interpolation's noise can make it far too light.", "In reality an actinide's 5f bands are much changed by spin–orbit coupling and by correlation, which are left out, so the figures for any edge that is made of them are only a rough guide.", "Coordinates of k are in the reciprocal axes of the conventional cell.", "The remaining notes are on the crystal's structure and ground state.", "Where empty 5f levels set the gap, that in r²SCAN can be far narrower than a hybrid functional's, and we haven't tested it against measurement.", "With spin–orbit coupling a gap in r²SCAN is usually too narrow, so it needn't be nearer the real one than the gap without."], "caution": "Some of these results are doubtful; see the notes after them.", "values": {"electron_mass_mₑ": "over 50", "electron_masses_by_direction_mₑ": {"at 6° from the normal to the bc plane": "over 50", "along b": "over 50", "at 6° from c": "over 50"}, "electron_density_of_states_mass_mₑ": 34, "effective_density_of_conduction_states_at_300_K_per_cm3": 5e+21, "conduction_bottom_at": "zone-boundary point k = (0.5, 0, 0)", "distance_to_the_next_conduction_band_eV": 0.0, "hole_mass_mₑ": 3.4, "hole_masses_by_direction_mₑ": {"along b": 2.9, "at 10° from a": 3.1, "at 10° from the normal to the ab plane": 4.6}, "hole_density_of_states_mass_mₑ": 7.5, "effective_density_of_valence_states_at_300_K_per_cm3": 5.1e+20, "valence_top_at": "Γ", "distance_to_the_next_valence_band_eV": 0.0}, "structure": {"cell": {"a": 6.254, "b": 6.301, "c": 10.81, "beta": 125.09}, "sites": [["Ba", "4e", 0.2578, 0.0336, 0.7491], ["Sr", "2a", 0, 0, 0], ["U", "2d", 0.5, 0, 0.5], ["O", "4e", 0.1845, 0.0302, 0.2732], ["O", "4e", 0.2782, 0.6914, 0.043], ["O", "4e", 0.3634, 0.2343, 0.0524]], "relaxed_in": "r²SCAN", "starting_structure": "a calculated one from the Materials Project"}, "ground_state": {"method": "r²SCAN", "program": "dft", "energy_above_hull_meV_per_atom": 0, "magnetic_order": "none"}, "notes_on_the_results": {"notes": ["Electrons, whose edge lies at the zone-boundary point k = (0.5, 0, 0): 150 mₑ at 6° from the normal to the bc plane, 430 along b and 500 at 6° from c, with a harmonic mean of 280. Their density-of-states mass, with all bands and valleys, is 34.0 mₑ. At the edge's own wavevector, the next band lies 0.03 eV higher. Among the states within 0.1 eV of the edge, that vertical distance falls to zero.", "With spin–orbit coupling the valence top is at the zone-boundary point k = (0.5, 0.5, −0.5), so the holes' masses may differ from these."], "on_the_method": {"known_error": "We have no test on bands as narrow as its electrons' and holes', whose masses depend strongly on the functional, and whose real carriers often hop as small polarons."}}, "run_times": {"this_property": ["r²SCAN single point with band energies, 6 runs (20 atoms, 36 k-points): from 13 s (bands at 48 k-points) to 43 s (bands at 296 k-points) on 16 vCPUs (AMD EPYC), summing to 2.9 min.", "BoltzTraP2, band interpolation and Boltzmann transport (20 atoms, 10 bands, 641 irreducible k-points): 23 s on 4 vCPUs (AMD EPYC).", "Together these used 47 vCPU-minutes."]}}